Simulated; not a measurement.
{"formula": "Li4NiWO6", "space_group": "C2", "property": "band gap", "method": {"name": "HSE06, without phonons or spin–orbit coupling, but for the values that name the coupling", "program": "dft", "known_error": "In our tests on 44 magnetic insulators of 3d metals, HSE06 missed the measured gap, mostly an edge of absorption, by 0.7 eV on average, and was usually too wide."}, "notes": ["The least direct gap is taken within one spin.", "Excitations within a partly filled d shell can absorb light far below this gap.", "That is with the moments along c, and is only an estimate, since a magnet's band edges may be other states in the two methods.", "Coordinates of k are in the reciprocal axes of the conventional cell.", "The remaining notes are on the crystal's structure and ground state.", "r²SCAN+U can choose the wrong magnetic order, or give one to a crystal that really has none."], "caution": "The crystal's structure or ground state is in some doubt; see the notes after the results.", "values": {"band_gap_eV": 3.97, "gap_type": "indirect, but nearly direct", "valence_top_at": "zone-boundary point k = (0, 1, 0)", "conduction_bottom_at": "zone-boundary point k = (0.5, 0.5, −0.5)", "least_direct_gap_eV": 3.99, "least_direct_gap_at": "zone-boundary point k = (0, 1, 0)", "band_gap_with_spin_orbit_eV": 3.87, "sizes_of_the_largest_moments_within_atomic_spheres_μB": {"Ni": 1.69}}, "structure": {"cell": {"a": 5.097, "b": 8.807, "c": 5.082, "beta": 109.79}, "sites": [["Li", "2a", 0, 0, 0], ["Li", "2a", 0, 0.3191, 0], ["Li", "2a", 0, 0.6706, 0], ["Li", "2b", 0, 0.1622, 0.5], ["Ni", "2b", 0, 0.83, 0.5], ["W", "2b", 0, 0.4961, 0.5], ["O", "4c", 0.2289, 0.653, 0.7351], ["O", "4c", 0.2325, 0.4944, 0.2715], ["O", "4c", 0.2365, 0.343, 0.7343]], "relaxed_in": "r²SCAN+U (U = 2.4 eV on Ni and 3 eV on W)", "starting_structure": "a calculated one from the Open Quantum Materials Database"}, "ground_state": {"method": "r²SCAN+U", "program": "dft", "energy_above_hull_meV_per_atom": 21, "band_gap_eV": 3.08, "band_gap_with_spin_orbit_eV": 2.98, "magnetic_order": "ferromagnetic", "kind_of_order_is_decided_in_this_method": false}, "notes_on_the_results": {"notes": ["Both edges belong to the majority spin.", "The gap with spin–orbit coupling is HSE06's, less the 0.10 eV that the coupling takes from the gap in r²SCAN+U on this structure.", "The remaining notes are on the crystal's structure and ground state.", "The magnetic order is undecided, since the lowest states are too close to rank with confidence.", "The gap depends on the order: in r²SCAN+U and on the same k-points, another state, with opposed spins and no net moment, has a gap that is 0.17 eV wider."]}, "run_times": {"this_property": ["HSE06 single point with band energies (12 atoms, 60 k-points, bands at 5 k-points, spin-polarised): 34 s on 16 vCPUs (Intel Xeon)."]}}